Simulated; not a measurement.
{"formula": "PdAu2Sb4", "space_group": "C2/m", "property": "optical response and colour of a metal", "method": {"name": "r²SCAN", "program": "dft", "known_error": "In our tests on 21 metals, its reflectance near 633 nm missed the measured one by 4 percentage points in the median, but by 19 to 28 in copper, TiN and AuAl₂, and in an earlier test by 38 in VN."}, "notes": ["The spectrum is that of independent particles, without local fields or spin–orbit coupling. The free electrons' damping isn't calculated, but taken as 0.1 eV. The transitions between bands are smeared by 0.1 eV, and their lifetimes, which would smooth peaks and dips, are left out.", "A reflectance is a flat surface's at normal incidence, and the colour is that of its mirror reflection in daylight. They and ε are means over polarisations. The film is free-standing and has that mean ε, and the sunlight is AM1.5G. The sphere is far smaller than the wavelength, and a value for a range is a mean over photon energy.", "r²SCAN puts the filled d bands of Au too high, so any transitions from them begin too low, in a true metal by some tenths of an eV.", "The lowest plasmon is taken as the first energy at which ε₁ rises through zero with an ε₂ under 2, or under 5 if that zero is sharp. The strongest peak of energy loss can lie far higher. Over 8 eV ε₁ often grazes zero, so the plasmon can be many eV wide, and another zero could have counted. Its energy hasn't been tested against measurement."], "values": {"unscreened_plasma_energy_of_free_electrons_eV": 5.24, "least_unscreened_plasma_energy_over_polarisations_eV": 4.19, "polarisation_of_plasmon_and_onset": "in the direction in which the crystal conducts best", "lowest_plasmon_eV": 15.35, "interband_onset_eV": null, "reflectance_percent": {"450 nm": 68, "550 nm": 71, "633 nm": 71, "650 nm": 72}, "permittivity_at_633_nm": {"ε1": -16, "ε2": 26}, "interband_ε2": {"0.5 eV": 92, "0.75 eV": 59, "1 eV": 51, "1.25 eV": 50, "1.5 eV": 40, "2 eV": 25, "3 eV": 11, "5 eV": 5.4}, "plasmonic_quality_−ε1/ε2_at_633_nm": 0.64, "colour_CIELAB": {"L*": 87, "a*": 0, "b*": 2, "C*": 2}, "sunlight_absorbed_by_an_opaque_piece_percent": 28, "daylight_through_a_10_nm_film_percent": 17, "width_of_hyperbolic_range_eV": 0.0, "absorption_of_a_small_sphere_in_water_um2_per_um3": {"400 to 700 nm": 13, "700 to 1350 nm": 3.0}, "mean_interband_ε2_from_800_to_2500_nm": 55}, "structure": {"cell": {"a": 12.923, "b": 4.269, "c": 7.257, "beta": 124.18}, "sites": [["Pd", "2a", 0, 0, 0], ["Au", "4i", 0.2738, 0, 0.2848], ["Sb", "4i", 0.0996, 0, 0.4528], ["Sb", "4i", 0.3682, 0, 0.0121]], "relaxed_in": "r²SCAN", "starting_structure": "a calculated one from the Alexandria database"}, "ground_state": {"method": "r²SCAN", "program": "dft", "energy_above_hull_meV_per_atom": 34, "magnetic_order": "none"}, "notes_on_the_results": {"notes": ["The free electrons' plasma energy is 5.24 eV (5.8 along b, 5.6 at 28° from a and 4.2 at 62° from c). The plasmon is given for light polarised in the direction in which the crystal conducts best. With the transitions between bands, the lowest plasmon lies at 15.35 eV, where that polarisation's ε₁ rises through zero and ε₂, with the free electrons' part, is 0.81.", "For light polarised in the direction in which the crystal conducts best, the ε₂ of the transitions between bands is already over 1 at 0.3 eV, the lowest energy that is looked at, so no onset is given. A clear window, in which it stays under 1 just above the plasmon, is looked for only where the plasmon lies under 5 eV.", "At 633 nm, depending on the polarisation, the reflectance runs from 67 to 75%, a contrast of 8 points.", "The absorption of a small sphere of it in water has no strong, clear peak between 0.5 and 5 eV, but rises to 93 μm² per μm³ by 5 eV. The sphere's plasmon needs ε₁ near −3.5 and a small ε₂.", "From 0.81 eV to 0.99 eV, ε₁ is negative for one polarisation and positive for another. But to count as hyperbolic it has to be larger in size than ε₂ in both, and no such range is 0.05 eV wide. Within that stretch it comes nearest at 0.88 eV, where ε is −41 + 58i along b and 2.1 + 59i nearly perpendicular to the ab plane."]}, "run_times": {"this_property": ["r²SCAN single point with independent-particle optics (7 atoms, 360 k-points, 111 bands, k·p interpolation between the k-points): 2.6 min on 4 vCPUs (AMD EPYC)."]}}